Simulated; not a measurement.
{"formula": "Hf2Ti4Au3C3", "space_group": "C2/c", "property": "relaxed structure and formation energy", "method": {"name": "r²SCAN", "program": "our DFT code", "known_error": "On alloys and other crystals with few anions or none in our tests, it missed measured formation enthalpies by 0.05 eV per atom and volumes by 1.5% on average. Its competing phases and elements may have used any of our builds. Put on one zero, their energies agreed within 0.13 meV per atom in nine of ten, but about one magnetic run in fifty ended in another state."}, "notes": ["A learned potential took the relaxation's first steps, and DFT finished it. No distortion of lower symmetry was looked for, except any that an order of spins or orbitals brings, so the crystal may be unstable against one.", "The values with spin–orbit coupling rest on a further run, with no atom moved. All the others leave it out. In our tests on six compounds, our DFT code and VASP differed by 0.01 eV per atom on average in the coupling's effect on the formation energy.", "The hull is built from a list of measured and predicted phases of these elements, in the same method. Most of those were relaxed by a learned potential and then loosely by DFT, which in a few left the potential's cell as it was.", "In our tests the cohesive energies of 22 transition metals missed by 0.4 eV per atom on average, and a compound carries its elements' errors in proportion.", "The states at the Fermi level are averaged over about 0.1 eV.", "A label such as Ti1 counts that element's sites, in the structure's order.", "Our list of phases has no other structure of this formula, so none was compared."], "structure": {"cell": {"a": 9.443, "b": 5.45, "c": 13.954, "beta": 103.1}, "sites": [["Hf", "8f", 0.0473, 0.082, 0.8967], ["Ti", "8f", 0.1105, 0.4133, 0.0807], ["Ti", "8f", 0.225, 0.4179, 0.4193], ["Au", "4e", 0, 0.5098, 0.25], ["Au", "8f", 0.2032, 0.1195, 0.2496], ["C", "4c", 0.25, 0.25, 0], ["C", "8f", 0.0837, 0.2513, 0.4999]], "relaxed_in": "r²SCAN", "before_relaxation": {"source": "a calculated one from the Open Quantum Materials Database", "space_group": "C2/c", "cell": {"a": 9.467, "b": 5.465, "c": 14.061, "beta": 103}, "sites": [["Hf", "8f", 0.048, 0.0821, 0.8982], ["Ti", "8f", 0.1102, 0.4139, 0.0801], ["Ti", "8f", 0.2249, 0.4177, 0.4199], ["Au", "4e", 0, 0.5124, 0.25], ["Au", "8f", 0.2019, 0.1179, 0.2499], ["C", "4c", 0.25, 0.25, 0], ["C", "8f", 0.0833, 0.2501, 0.5]]}}, "values": {"formation_energy_eV_per_atom": -0.774, "energy_above_hull_meV_per_atom": 34, "cohesive_energy_eV_per_atom": 6.15, "band_gap_eV": 0.0, "states_at_fermi_level_per_eV_per_atom": 0.6, "unenhanced_sommerfeld_coefficient_mJ_per_K2_per_mol_of_atoms": 1.42, "density_g_per_cm3": 11.16, "volume_Å3_per_atom": 14.57, "magnetic_order": "none", "formation_energy_with_spin_orbit_eV_per_atom": -0.791, "band_gap_with_spin_orbit_eV": 0.0, "states_at_fermi_level_with_spin_orbit_per_eV_per_atom": 0.56, "dimensions_of_bonding": 3, "is_polar": false, "nearest_neighbours_Å": {"Ti–C": 2.11, "Hf–C": 2.3, "Ti–Au": 2.82}, "neighbours": {"Hf": "3 C (2 at 2.30 and 1 at 2.31 Å), 3 Au (1 at 2.96 and 2 at 2.99 Å), 8 Ti at 3.08 to 3.18 Å and 1 Hf at 3.33 Å", "Ti1 and Ti2": "3 C at 2.11 to 2.13 Å, 3 Au at 2.82 to 2.84 Å, 5 Ti at 2.86 to 3.17 Å and 4 Hf at 3.08 to 3.18 Å", "Au1 and Au2": "4 Ti at 2.82 to 2.84 Å, 4 Au at 2.86 to 2.87 Å and 2 Hf at 2.96 to 2.99 Å", "C1 and C2": "4 Ti at 2.11 to 2.13 Å and 2 Hf at 2.30 to 2.31 Å [CTi₄Hf₂ octahedron, angles 84 to 96°]"}, "lowest_mixture_of_other_formulas": [{"formula": "Ti6C5", "space_group": "C2/m", "share_of_atoms": 0.488, "formation_energy_eV_per_atom": -0.984, "structure_is_from": "Alexandria"}, {"formula": "Hf7Au10", "space_group": "Cmce", "share_of_atoms": 0.385, "formation_energy_eV_per_atom": -0.603, "structure_is_from": "the Materials Project"}, {"formula": "Ti3AuC", "space_group": "Pm-3m", "share_of_atoms": 0.112, "formation_energy_eV_per_atom": -0.721, "structure_is_from": "Alexandria"}, {"formula": "Hf7AuC5", "space_group": "Cmcm", "share_of_atoms": 0.015, "formation_energy_eV_per_atom": -0.975, "structure_is_by_analogy": true}], "energy_above_that_mixture_meV_per_atom": 34}, "notes_on_the_results": {"notes": ["Through its 3 C, Hf shares edges with 1 Hf and 2 Ti, and corners with 1 Hf (Hf–C–Hf 180°) and 8 Ti. Through its 3 C, each Ti shares edges with 1 Hf and 2 Ti, and corners with 4 Hf and 5 Ti (Ti–C–Ti 95 to 180°). That count leaves out Au.", "The formation energy is relative to hcp Hf, ω-Ti (lower in r²SCAN than its usual form), fcc Au and graphite.", "No lower state came from starting with parallel or opposed spins."]}, "run_times": {"relaxation_and_ground_state": ["The learned potential PET-MAD, first guess at the structure, which DFT may not use (24 atoms): 16 s on 4 vCPUs (AMD EPYC).", "Our DFT code, r²SCAN single point (24 atoms, 30 k-points, spin-polarised): 97 s on 4 vCPUs (Intel Xeon).", "Our DFT code, r²SCAN single point, 12 runs: from 11 s (24 atoms, 120 k-points, light settings) to 75 s (48 atoms, 60 k-points, spin-polarised, light settings) on 16 vCPUs, summing to 6.2 min.", "Our DFT code, r²SCAN relaxation, 2 runs (24 atoms): 49 s (120 k-points, 5 steps) and 87 s (288 k-points, 4 steps) on 16 vCPUs (Intel Xeon).", "Our DFT code, r²SCAN single point with band energies (24 atoms, 147 k-points, bands at 164 k-points): 38 s on 16 vCPUs (Intel Xeon).", "Our DFT code, r²SCAN single point with density of states (24 atoms, 54 k-points, 432-point k-mesh for the density of states): 26 s on 16 vCPUs (Intel Xeon).", "Our DFT code, r²SCAN+SOC single point with density of states (24 atoms, 54 k-points, 432-point k-mesh for the density of states): 88 s on 16 vCPUs (Intel Xeon).", "Together these used 3.1 vCPU-hours."]}}